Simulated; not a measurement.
{"formula": "Ti2AlN", "space_group": "P6_3/mmc", "property": "optical response and colour of a metal", "method": {"name": "r²SCAN", "program": "dft", "known_error": "In our tests on 21 metals, its reflectance near 633 nm missed the measured one by 4 percentage points in the median, but by 19 to 28 in copper, TiN and AuAl₂, and in an earlier test by 38 in VN."}, "notes": ["The spectrum is that of independent particles, without local fields or spin–orbit coupling. The free electrons' damping isn't calculated, but taken as 0.1 eV. The transitions between bands are smeared by 0.1 eV, and their lifetimes, which would smooth peaks and dips, are left out.", "A reflectance is a flat surface's at normal incidence, and the colour is that of its mirror reflection in daylight. They and ε are means over polarisations. The film is free-standing and has that mean ε, and the sunlight is AM1.5G. The sphere is far smaller than the wavelength, and a value for a range is a mean over photon energy. The dip is the lowest clear local minimum from 390 to 750 nm, and its place is only rough.", "The lowest plasmon is taken as the first energy at which ε₁ rises through zero with an ε₂ under 2, or under 5 if that zero is sharp. The strongest peak of energy loss can lie far higher. Over 8 eV ε₁ often grazes zero, so the plasmon can be many eV wide, and another zero could have counted. Its energy hasn't been tested against measurement."], "values": {"unscreened_plasma_energy_of_free_electrons_eV": 3.94, "least_unscreened_plasma_energy_over_polarisations_eV": 3.43, "polarisation_of_plasmon_and_onset": "across c", "lowest_plasmon_eV": 15.35, "interband_onset_eV": null, "reflectance_percent": {"450 nm": 53, "550 nm": 48, "633 nm": 43, "650 nm": 43}, "permittivity_at_633_nm": {"ε1": 6.0, "ε2": 14}, "dip_in_reflectance": {"wavelength_nm": 630, "reflectance_percent": 43}, "interband_ε2": {"0.5 eV": 23, "0.75 eV": 25, "1 eV": 27, "1.25 eV": 28, "1.5 eV": 22, "2 eV": 14, "3 eV": 14, "5 eV": 15}, "colour_CIELAB": {"L*": 74, "a*": -3, "b*": -5, "C*": 6}, "sunlight_absorbed_by_an_opaque_piece_percent": 47, "daylight_through_a_10_nm_film_percent": 25, "width_of_hyperbolic_range_eV": 0.0, "absorption_of_a_small_sphere_in_water_um2_per_um3": {"400 to 700 nm": 13, "700 to 1350 nm": 6.0}, "mean_interband_ε2_from_800_to_2500_nm": 25}, "structure": {"cell": {"a": 2.977, "c": 13.607}, "sites": [["Ti", "4f", "1/3", "2/3", 0.5857], ["Al", "2c", "1/3", "2/3", 0.25], ["N", "2a", 0, 0, 0]], "relaxed_in": "r²SCAN", "starting_structure": "a calculated one from the Materials Project"}, "ground_state": {"method": "r²SCAN", "program": "dft", "energy_above_hull_meV_per_atom": 0, "magnetic_order": "none"}, "notes_on_the_results": {"notes": ["The free electrons' plasma energy is 3.94 eV (4.2 across c and 3.4 along c). The plasmon is given for light polarised across c, where the crystal conducts best. That polarisation's ε₁ first rises through zero at 0.78 eV, but with an ε₂ of 29 that is too damped to count as a plasmon. The lowest zero that is sharp, or has little loss, is the plasmon at 15.35 eV.", "Up to 8 eV, the mean ε₂ of the transitions between bands has 5 peaks, of which the lowest in energy and the most prominent are 27 at 1.2 eV, 20 at 2.4 eV, 15 at 5.0 eV and 12 at 6.1 eV. For light polarised across c, the ε₂ of the transitions between bands is already over 1 at 0.3 eV, the lowest energy that is looked at, so no onset is given. A clear window, in which it stays under 1 just above the plasmon, is looked for only where the plasmon lies under 5 eV.", "At 633 nm, depending on the polarisation, it reflects 41% across c and 48% along c, a contrast of 7 points.", "Between 0.5 and 5 eV, a small sphere of it in water absorbs with its most prominent peak at 4.32 eV, where its cross-section for each volume is 38 μm² per μm³ and ε is 2.3 + 7.3i for the polarisation that absorbs most. The sphere's plasmon needs ε₁ near −3.5 and a small ε₂.", "From 5.73 eV to 6.10 eV, ε₁ is negative for one polarisation and positive for another, and that is the widest of several such stretches. But to count as hyperbolic it has to be larger in size than ε₂ in both, and no such range is 0.05 eV wide. Within that stretch it comes nearest at 6.04 eV, where ε is −1.4 + 11i across c and 1.4 + 11i along c."]}, "run_times": {"this_property": ["r²SCAN single point with independent-particle optics (8 atoms, 900 k-points, 54 empty bands): 8.4 min on 4 vCPUs (AMD EPYC)."]}}